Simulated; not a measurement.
{"formula": "Mn3Sn5Br16", "space_group": "Cm", "property": "relaxed structure and formation energy", "method": {"name": "r²SCAN+U+rVV10 (U = 1.7 eV on Mn)", "program": "dft", "known_error": "On oxides and halides with a U in our tests, it missed measured formation enthalpies by 0.03 eV per atom and volumes by 2% on average. Its competing phases and elements may have used any of our builds. Put on one zero, their energies agreed within 0.13 meV per atom in nine of ten, but about one magnetic run in fifty ended in another state."}, "notes": ["A learned potential took the relaxation's first steps, and DFT finished it. No distortion of lower symmetry was looked for, except any that an order of spins or orbitals brings, so the crystal may be unstable against one.", "The values with spin–orbit coupling rest on a further run, with no atom moved and the spins started along c. All the others leave it out.", "The hull is built from a list of measured and predicted phases of these elements, in the same method. Most of those were relaxed by a learned potential and then loosely by DFT, which in a few left the potential's cell as it was.", "The energies of the metals with a U, and of O₂, F₂ and Cl₂, each have a shift that is fitted to measured formation enthalpies.", "A label such as Mn1 counts that element's sites, in the structure's order.", "Our list of phases has no other structure of this formula, so none was compared.", "In our tests on five chlorides and bromides, the gap in r²SCAN with a U was up to 1.5 eV too narrow.", "r²SCAN+U+rVV10 can choose the wrong magnetic order, or give one to a crystal that really has none."], "caution": "Some of these results are doubtful; see the notes after them.", "values": {"formation_energy_eV_per_atom": -0.943, "energy_above_hull_meV_per_atom": 49, "band_gap_eV": 2.69, "gap_is_direct": false, "least_direct_gap_eV": 2.94, "density_g_per_cm3": 4.36, "volume_Å3_per_atom": 32.3, "magnetic_order": "ferrimagnetic", "kind_of_order_is_decided_in_this_method": false, "net_moment_μB_per_formula_unit": 5.0, "formation_energy_with_spin_orbit_eV_per_atom": -0.934, "band_gap_with_spin_orbit_eV": 2.63, "dimensions_of_bonding": 3, "is_polar": true, "nearest_neighbours_Å": {"Mn–Br": 2.69, "Sn–Br": 2.87}, "neighbours": {"Mn1 and Mn2": "6 Br at 2.69 to 2.76 Å [MnBr₆ octahedron, angles 83 to 96°]", "Sn1, Sn2, Sn3 and Sn4": "6 Br at 2.87 to 3.09 Å [SnBr₆ octahedron, angles 80 to 101°]", "Br1, Br3, Br5 and Br6": "2 Mn at 2.72 to 2.76 Å and 1 Sn at 2.91 to 3.05 Å", "Br2, Br8, Br9, Br10, Br11 and Br12": "1 Mn at 2.69 to 2.74 Å and 2 Sn at 2.87 to 3.09 Å", "Br4 and Br7": "3 Sn at 2.88 to 3.03 Å"}, "shortest_distances_of_other_pairs_Å": {"Sn–Sn": 3.94, "Mn–Mn": 3.98}, "lowest_mixture_of_other_formulas": [{"formula": "SnBr2", "space_group": "Pnma", "share_of_atoms": 0.625, "formation_energy_eV_per_atom": -0.832, "structure_is_from": "the Materials Project"}, {"formula": "MnBr2", "space_group": "P-3m1", "share_of_atoms": 0.375, "formation_energy_eV_per_atom": -1.259, "structure_is_from": "the Materials Project"}], "energy_above_that_mixture_meV_per_atom": 49}, "structure": {"cell": {"a": 14.506, "b": 8.086, "c": 13.22, "beta": 90.88}, "sites": [["Mn", "2a", 0, 0, 0], ["Mn", "4b", 0.0802, 0.2537, 0.5117], ["Sn", "2a", 0.3259, 0, 0.5103], ["Sn", "2a", 0.4994, 0, 0.255], ["Sn", "2a", 0.8409, 0, 0.745], ["Sn", "4b", 0.2502, 0.2437, 0.0098], ["Br", "2a", 0.0094, 0, 0.6217], ["Br", "2a", 0.1498, 0, 0.8803], ["Br", "2a", 0.1517, 0, 0.3973], ["Br", "2a", 0.3165, 0, 0.1676], ["Br", "2a", 0.5089, 0, 0.627], ["Br", "2a", 0.6594, 0, 0.4024], ["Br", "2a", 0.6723, 0, 0.878], ["Br", "2a", 0.8524, 0, 0.1272], ["Br", "4b", 0.0803, 0.2334, 0.1176], ["Br", "4b", 0.2314, 0.2386, 0.6324], ["Br", "4b", 0.4257, 0.2611, 0.8804], ["Br", "4b", 0.4324, 0.257, 0.3869]], "relaxed_in": "r²SCAN+U+rVV10 (U = 1.7 eV on Mn)", "before_relaxation": {"source": "a calculated one from the Alexandria database", "space_group": "Cm", "cell": {"a": 14.75, "b": 8.245, "c": 13.645, "beta": 91.35}, "sites": [["Mn", "2a", 0, 0, 0], ["Mn", "4b", 0.0816, 0.2509, 0.5081], ["Sn", "2a", 0.3286, 0, 0.5078], ["Sn", "2a", 0.5055, 0, 0.253], ["Sn", "2a", 0.8408, 0, 0.7429], ["Sn", "4b", 0.2496, 0.2465, 0.0072], ["Br", "2a", 0.0101, 0, 0.6111], ["Br", "2a", 0.148, 0, 0.8863], ["Br", "2a", 0.1536, 0, 0.3993], ["Br", "2a", 0.3238, 0, 0.1489], ["Br", "2a", 0.5131, 0, 0.6161], ["Br", "2a", 0.6564, 0, 0.399], ["Br", "2a", 0.6783, 0, 0.8673], ["Br", "2a", 0.8545, 0, 0.1195], ["Br", "4b", 0.0783, 0.2339, 0.1113], ["Br", "4b", 0.2333, 0.2435, 0.6218], ["Br", "4b", 0.4222, 0.2698, 0.8817], ["Br", "4b", 0.4376, 0.2481, 0.3841]]}}, "notes_on_the_results": {"notes": ["The lowest orders that were compared lie within 1 meV per magnetic atom of each other, so in this method the crystal would order only below about 10 K, if at all, unless other pairs of spins couple more strongly.", "Through its 6 Br, Mn1 shares edges with 5 Sn, and corners with 2 Sn. Through its 6 Br, Mn2 shares edges with 2 Mn and 3 Sn, and corners with 2 Sn. Through its 6 Br, each Sn shares edges with 1 to 4 Mn and 1 to 3 Sn, and corners with 0 to 4 Mn and 2 to 4 Sn (Sn–Br–Sn 120 to 128°).", "The formation energy is relative to Mn's fitted energy, grey Sn and solid Br₂.", "The magnetic order is undecided, since the lowest states are too close to rank with confidence.", "Occupations of the d shells' natural orbitals, out of 1 for each spin, with U = 1.7 eV on Mn: Mn1, majority 1.00 × 5 and minority 0.10 × 2, 0.03, 0.02 × 2; Mn2, majority 1.00 × 5 and minority 0.10, 0.09, 0.03, 0.02 × 2.", "The band gap runs from the top of the valence bands at the zone-boundary point k = (1, 0, −0.5) in the majority spin to the bottom of the conduction bands at Γ in the other. The least direct gap within one spin lies at a point near k = (0.33, 0.33, 0). Here k is in the reciprocal axes of the conventional cell."]}, "run_times": {"relaxation_and_ground_state": ["The learned potential PET-OMat, first guess at the structure, which DFT may not use (24 atoms): 7 s on 4 vCPUs (AMD EPYC).", "r²SCAN+U+rVV10 single point, 24 runs (spin-polarised): from 12 s (48 atoms, 12 k-points, light settings) to 91 s (48 atoms, 36 k-points) on 16 vCPUs, summing to 14 min.", "r²SCAN+U+rVV10 relaxation (24 atoms, 18 k-points, spin-polarised, 12 steps): 1.8 min on 16 vCPUs (Intel Xeon).", "r²SCAN+U+rVV10 single point with band energies, 4 runs (24 atoms, spin-polarised): from 43 s (9 k-points, bands at 11 k-points) to 2.7 min (72 k-points, bands at 58 k-points) on 16 vCPUs (Intel Xeon), summing to 7.7 min.", "r²SCAN+U+rVV10+SOC single point with band energies (24 atoms, 9 k-points, bands at 11 k-points): 2.1 min on 16 vCPUs (Intel Xeon).", "Together these used 6.9 vCPU-hours."]}}